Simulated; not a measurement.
{"formula": "NbV2Mo3", "space_group": "P4/mmm", "property": "optical response and colour of a metal", "method": {"name": "r²SCAN", "program": "dft", "known_error": "In our tests on 21 metals, its reflectance near 633 nm missed the measured one by 4 percentage points in the median, but by 19 to 28 in copper, TiN and AuAl₂, and in an earlier test by 38 in VN."}, "notes": ["The spectrum is that of independent particles, without local fields or spin–orbit coupling. The free electrons' damping isn't calculated, but taken as 0.1 eV. The transitions between bands are smeared by 0.1 eV, and their lifetimes, which would smooth peaks and dips, are left out.", "A reflectance is a flat surface's at normal incidence, and the colour is that of its mirror reflection in daylight. They and ε are means over polarisations. The film is free-standing and has that mean ε, and the sunlight is AM1.5G. The sphere is far smaller than the wavelength, and a value for a range is a mean over photon energy.", "The lowest plasmon is taken as the first energy at which ε₁ rises through zero with an ε₂ under 2, or under 5 if that zero is sharp. The strongest peak of energy loss can lie far higher. Over 8 eV ε₁ often grazes zero, so the plasmon can be many eV wide, and another zero could have counted. Its energy hasn't been tested against measurement."], "values": {"unscreened_plasma_energy_of_free_electrons_eV": 7.41, "least_unscreened_plasma_energy_over_polarisations_eV": 6.56, "polarisation_of_plasmon_and_onset": "across c", "lowest_plasmon_eV": 11.26, "interband_onset_eV": null, "reflectance_percent": {"450 nm": 57, "550 nm": 61, "633 nm": 60, "650 nm": 60}, "permittivity_at_633_nm": {"ε1": -1.4, "ε2": 28}, "interband_ε2": {"0.5 eV": 74, "0.75 eV": 42, "1 eV": 33, "1.25 eV": 32, "1.5 eV": 31, "2 eV": 27, "3 eV": 22, "5 eV": 15}, "plasmonic_quality_−ε1/ε2_at_633_nm": 0.05, "colour_CIELAB": {"L*": 82, "a*": -2, "b*": 3, "C*": 3}, "sunlight_absorbed_by_an_opaque_piece_percent": 32, "daylight_through_a_10_nm_film_percent": 15, "width_of_hyperbolic_range_eV": 0.0, "absorption_of_a_small_sphere_in_water_um2_per_um3": {"400 to 700 nm": 11, "700 to 1350 nm": 3.8}, "mean_interband_ε2_from_800_to_2500_nm": 39}, "structure": {"cell": {"a": 3.114, "c": 9.342}, "sites": [["Nb", "1a", 0, 0, 0], ["V", "2g", 0, 0, 0.3372], ["Mo", "1d", 0.5, 0.5, 0.5], ["Mo", "2h", 0.5, 0.5, 0.1767]], "relaxed_in": "r²SCAN", "starting_structure": "a calculated one from the Alexandria database"}, "ground_state": {"method": "r²SCAN", "program": "dft", "energy_above_hull_meV_per_atom": 28, "magnetic_order": "none"}, "notes_on_the_results": {"notes": ["The free electrons' plasma energy is 7.41 eV (7.8 across c and 6.6 along c). The plasmon is given for light polarised across c, where the crystal conducts best. That polarisation's ε₁ first rises through zero at 2.07 eV, but with an ε₂ of 28 that is too damped to count as a plasmon. The lowest zero that is sharp, or has little loss, is the plasmon at 11.26 eV.", "For light polarised across c, the ε₂ of the transitions between bands is already over 1 at 0.3 eV, the lowest energy that is looked at, so no onset is given. A clear window, in which it stays under 1 just above the plasmon, is looked for only where the plasmon lies under 5 eV.", "The absorption of a small sphere of it in water has no strong, clear peak between 0.5 and 5 eV, but rises to 26 μm² per μm³ by 5 eV. The sphere's plasmon needs ε₁ near −3.5 and a small ε₂.", "From 3.48 eV to 3.81 eV, ε₁ is negative for one polarisation and positive for another, and that is the widest of several such stretches. But to count as hyperbolic it has to be larger in size than ε₂ in both, and no such range is 0.05 eV wide. Within that stretch it comes nearest at 3.68 eV, where ε is 0.81 + 23i across c and −1.4 + 23i along c."]}, "run_times": {"this_property": ["r²SCAN single point with independent-particle optics (6 atoms, 726 k-points, 363-point k-mesh for the optics, 101 bands, k·p interpolation between the k-points): 58 s on 4 vCPUs (AMD EPYC)."]}}